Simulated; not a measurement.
{"formula": "C4H4Li2O6", "space_group": "C2", "property": "relaxed structure and formation energy", "method": {"name": "r²SCAN+rVV10", "program": "dft", "known_error": "On molecular and organic crystals with hydrogen in our tests, none with a Hubbard U, it put 14 formation energies 0.1 eV per atom below their measured enthalpies, and made volumes 5% too small, on average. Its competing phases and elements may have used any of our builds. Put on one zero, their energies agreed within 0.13 meV per atom in nine of ten, but about one magnetic run in fifty ended in another state."}, "notes": ["The hull is built from a list of measured and predicted phases of these elements, in the same method. Most of those were relaxed by a learned potential and then loosely by DFT, which in a few left the potential's cell as it was.", "The formation energy leaves out zero-point energy, which matters with so much hydrogen.", "An organic compound can lie far above the hull and still keep, since its bonds change only over high barriers.", "The groups are judged by their atoms' distances, and leave out bonds to metals.", "A label such as Li1 counts that element's sites, in the structure's order.", "The formation energy is relative to bcc Li, H₂ molecules, graphite and O₂ molecules.", "Another structure of this formula may hold other molecules, as an isomer does, and then isn't a form of the same compound.", "The gap in r²SCAN+rVV10 is typically 20 to 30% too narrow, by our tests."], "values": {"formation_energy_eV_per_atom": -1.174, "energy_above_hull_meV_per_atom": 131, "cohesive_energy_eV_per_atom": 4.96, "band_gap_eV": 5.02, "gap_is_direct": false, "least_direct_gap_eV": 5.18, "density_g_per_cm3": 1.88, "volume_Å3_per_atom": 8.96, "magnetic_order": "none", "covalent_groups_of_non_metals_per_formula_unit": {"C4H4O6": 1}, "dimensions_of_bonding": 3, "is_polar": true, "nearest_neighbours_Å": {"H–O": 0.99, "H–C": 1.09, "C–O": 1.26, "Li–O": 1.88}, "neighbours": {"Li1 and Li2": "4 O at 1.88 to 1.97 Å [LiO₄ tetrahedron, angles 100 to 123°]", "H1": "1 O at 0.99 Å, facing 1 O at 1.72 Å (O–H···O 164°)", "H2 and H3": "1 C at 1.09 Å", "H4": "1 O at 0.99 Å, facing 1 O at 1.75 Å (O–H···O 170°)", "C1 and C2": "1 H at 1.09 Å, 1 O at 1.40 Å and 2 C at 1.52 to 1.57 Å", "C3 and C4": "2 O at 1.26 Å (124° apart) and 1 C at 1.52 to 1.53 Å", "O1 and O2": "1 H at 0.99 Å, 1 C at 1.40 Å and 1 Li at 1.92 to 1.93 Å", "O3 and O4": "1 C at 1.26 Å and 1 Li at 1.88 to 1.91 Å", "O5 and O6": "1 C at 1.26 Å and 2 Li at 1.88 to 1.97 Å"}, "shortest_distances_of_other_pairs_Å": {"Li–Li": 2.93}, "lowest_mixture_of_other_formulas": [{"formula": "LiHCO3", "space_group": "P-1", "share_of_atoms": 0.375, "formation_energy_eV_per_atom": -1.654, "structure_is_by_analogy": true}, {"formula": "H2O", "space_group": "R-3", "share_of_atoms": 0.281, "formation_energy_eV_per_atom": -1.067, "structure_is_from": "the Materials Project"}, {"formula": "Li2CO3", "space_group": "C2/c", "share_of_atoms": 0.188, "formation_energy_eV_per_atom": -2.05, "structure_is_from": "the Materials Project"}, {"formula": "C", "share_of_atoms": 0.156}], "energy_above_that_mixture_meV_per_atom": 131}, "measured": ["Measured at 120 K: a = 15.153 Å, b = 5.014 Å, c = 10.376 Å and β = 131.89° (Crystal Growth & Design, 2013; COD 4508052). The relaxed volume is 2.3% smaller. In the measured cell, the relaxed fractional coordinates put every atom but H within 0.04 Å of its measured place, and every H within 0.16 Å. A measured place of H is often rough, above all where it was found with X-rays, which hardly see H and put it too near the atom that it is bonded to.", "Measured: volume 9.17 Å³/atom (120 K, diffraction)."], "structure": {"cell": {"a": 14.955, "b": 4.965, "c": 10.371, "beta": 131.88}, "sites": [["Li", "4c", 0.1752, 0, 0.4213], ["Li", "4c", 0.1811, 0.1329, 0.947], ["H", "4c", 0.0091, 0.1126, 0.6198], ["H", "4c", 0.0858, 0.5562, 0.9906], ["H", "4c", 0.0901, 0.5823, 0.4973], ["H", "4c", 0.1076, 0.0209, 0.1117], ["C", "4c", 0.0163, 0.724, 0.442], ["C", "4c", 0.0689, 0.4095, 0.0508], ["C", "4c", 0.0906, 0.6198, 0.7386], ["C", "4c", 0.1364, 0.5105, 0.2337], ["O", "4c", 0.0568, 0.9796, 0.4427], ["O", "4c", 0.1052, 0.1563, 0.0398], ["O", "4c", 0.1066, 0.3689, 0.7535], ["O", "4c", 0.1344, 0.7611, 0.2483], ["O", "4c", 0.1583, 0.7827, 0.8615], ["O", "4c", 0.1861, 0.346, 0.3568]], "relaxed_in": "r²SCAN+rVV10", "before_relaxation": {"source": "a measured one from the Crystallography Open Database", "space_group": "C2", "cell": {"a": 15.153, "b": 5.014, "c": 10.376, "beta": 131.89}, "sites": [["Li", "4c", 0.1749, 0, 0.422], ["Li", "4c", 0.1811, 0.1405, 0.9476], ["H", "4c", 0.0064, 0.1022, 0.618], ["H", "4c", 0.0801, 0.5449, 0.9928], ["H", "4c", 0.0803, 0.6032, 0.4915], ["H", "4c", 0.1037, 0.0402, 0.095], ["C", "4c", 0.0152, 0.7297, 0.4413], ["C", "4c", 0.0675, 0.4149, 0.0496], ["C", "4c", 0.0918, 0.6277, 0.7397], ["C", "4c", 0.1362, 0.5119, 0.2342], ["O", "4c", 0.0553, 0.9834, 0.4404], ["O", "4c", 0.1035, 0.1626, 0.0376], ["O", "4c", 0.1063, 0.3794, 0.7549], ["O", "4c", 0.1345, 0.7598, 0.2496], ["O", "4c", 0.1595, 0.7913, 0.8607], ["O", "4c", 0.1867, 0.3471, 0.356]]}}, "notes_on_the_results": {"notes": ["DFT reaches this structure both by itself and after a learned potential has taken the relaxation's first steps. No distortion of lower symmetry was looked for, except any that an order of spins or orbitals brings, so the crystal may be unstable against one.", "Through its 4 O, each Li shares corners with 2 Li (Li–O–Li 99 to 102°). That count leaves out C.", "Another structure of this formula, a measured one (COD 4508049) in space group P2_1/c, lies 6 meV per atom below the crystal. That structure has a formation energy of −1.181 eV per atom and 8.8 Å³ per atom, and is listed with 32 atoms in its primitive cell. On its own mesh of k-points, that structure's gap is 4.4 eV in r²SCAN+rVV10.", "The relaxed crystal is itself among the listed phases, and the Materials Project or the COD lists a sample in its space group.", "No moments survive from a start with parallel spins.", "The band gap is indirect, from the zone-boundary point k = (1, 0, 0) to Γ. The least direct gap lies at a point near k = (0.01, 0, −0.26). Here k is in the reciprocal axes of the conventional cell."]}, "run_times": {"relaxation_and_ground_state": ["The learned potential PET-MAD, first guess at the structure, which DFT may not use (32 atoms): 20 s on 4 vCPUs (AMD EPYC).", "r²SCAN+rVV10 single point, 3 runs (32 atoms): from 11 s (40 k-points, spin-polarised) to 13 s (144 k-points) on 16 vCPUs (AMD EPYC), summing to 35 s.", "r²SCAN+rVV10 relaxation, 2 runs (32 atoms, 9 steps): 15 s (24 k-points) and 18 s (40 k-points) on 16 vCPUs (AMD EPYC).", "r²SCAN+rVV10 single point with band energies, 2 runs (32 atoms, 40 k-points): 10 s (bands at 26 k-points) and 14 s (bands at 60 k-points) on 16 vCPUs (AMD EPYC).", "Together these used 26 vCPU-minutes."]}}